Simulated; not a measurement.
{"property": "core-level binding energies and their shifts (XPS)", "surface": "bare W(110)", "species": "Si2H6 (disilane), adsorbed whole. 2 of its Si are each bonded to 3 W of the surface; 4 of its H are each bonded to 1 W of the surface.", "structure_from": "r²SCAN+rVV10 in our DFT code relaxed it, after a search with a learned potential. It's the lowest structure found in which the adsorbate stays whole, but the search also met a lower product of a reaction. In that functional it lies at -5.43 eV from the clean slab and the free adsorbate.", "series": ["Core levels after adsorption of Si2H6 on the close-packed faces of bare metals, changing the metal", "Core levels after adsorption of Si2H6 on the metals, nitrides and oxides that meet in selective deposition, changing the surface"], "slab": "The slab was cut from the bulk crystal, with 4 atomic layers. The lowest 2 are held at the bulk's places. Here its cell has 64 W, 2 Si and 6 H in all, on 1.13 nm², which makes 0.88 of the added species per nm².", "definition": "A binding energy is the energy that takes one electron out of that atom's core shell, with the other electrons relaxed and the nuclei held, as in the main line of an X-ray photoelectron spectrum (XPS). It counts from the Fermi level. For a shift from a gas, the clean face's work function is added. A shift is this line less the other, so that a positive one is a higher binding energy. Its initial-state part is the change in the depth of the shell's Kohn–Sham level without a hole, and its final-state part is the rest, which is negative where the hole is better screened. Satellites, multiplets and vibrations are left out.", "method": "Plane-wave PAW DFT in VASP 6.6.1, in r²SCAN, RPBE and PBEsol, all on that one structure, with a cutoff of 450 eV, real-space projectors, Gaussian smearing of 0.15 eV, a Γ-centred 3×3 mesh, and the Coulomb kernel cut off across the vacuum. The PAW files are W_sv_GW, Si_GW and H. Each energy is the difference of two self-consistent total energies, with and without the hole (ΔSCF). The hole is spherical and has no spin, and the rest of the core is frozen. The runs have no spin. The electron goes to the Fermi level. Our own classical correction, for a charge and its mirror image with the calculated dipole, takes out the repulsion of the hole's periodic images. Charges are Bader's, from critic2, and count the hole's own. They're only a rough guide to a shift, since a hole makes its atom's basin swell, and the border between two atoms of one element moves easily. So a species' gain of Bader electrons overstates what the hole draws from the slab, most of all where its atom is bonded to the surface. A bond here is a distance within about 0.4 Å of the sum of two covalent radii. For H that is 0.3 Å, but one of the species' that bridges to the surface stays bonded until it's about a fifth further off than in the free molecule.", "scale": "The calculation gives only differences, so each functional is made to match one measured line of each element, which no shift depends on: Si 2p3/2 at 107.1 eV in SiH4 gas (our estimate from the 107.3 eV that Ozaki et al., 2016 give for Si 2p, which we take for the doublet's centre); W 4f7/2 at 31.4 eV from the Fermi level in tungsten (as given by the X-Ray Data Booklet).", "known_errors": "Our lab check was on faces of metals, clean and with atoms or small molecules. r²SCAN missed 19 measured shifts of the substrate's own top atoms by 0.07 eV on average, or 20% of their mean size (RPBE by 0.06 eV and PBEsol by 0.06 eV), and by 0.1 at most, and had the right sign in 15 of the 15 of 0.2 eV or more. It missed 34 binding energies by 0.20 eV on average, or 0.05% (RPBE by 0.26 eV and PBEsol by 0.27 eV), and by 0.7 at most. In a change of those from one species or surface to another it missed by 0.29 eV, or 23% of the changes' mean size. That met our own marks. It had no case like this one, with such a species on this sort of substrate, so these values' errors may be larger. On the molecules by which we chose the PAW files, r²SCAN's shifts differed on average from those of all-electron PySCF, whose whole core relaxes, by 0.18 eV for Si (7%; 6 molecules; 0.11 eV in the final-state part alone) and 0.07 eV for W (1%; 4 molecules; 0.03 eV in the final-state part alone). In tests on Al, Cu or Ru, a line moved by 0.02 eV on average and 0.07 at most with the holes twice as far apart, at the same coverage (6 holes, in PBEsol); by 0.01 eV on average and 0.02 at most with a finer k-mesh (6 holes, in PBEsol); by 0.04 eV on average and 0.14 at most with a cutoff of 600 eV and exact projectors (6 holes, in r²SCAN). At the top of a tall species the holes' distance moved one by 0.11 eV. No thicker slab of a metal was tested. No shift of a surface species from a free molecule was checked against measurements, and such a one also has the error of the face's vacuum level. The lines are for this coverage, and include the field of the species in the other cells. In three PBEsol tests outside metals, a quarter of the coverage moved a line by 0.14 to 0.37 eV, or 14 to 27% of the species' change to the vacuum level. A line also depends on its structure: bonds 0.02 Å shorter moved one molecule's Hf 4f by 0.22 eV.", "doubts_on_the_structure": ["It counts as whole, but has 2 Si–H and 1 Si–Si bonds stretched by over 18%, and so has gone part of the way to a reaction."], "substrate": {"about": "Its own lines are of a hole in a supercell of 64 atoms of the bulk crystal, at the slab's calculated lattice. The scales' crystals have lattices of their own, so even a pure metal's line can differ a little from the one that sets its scale.", "binding_energy_eV": {"W 4f7/2": {"r²SCAN": 31.39, "RPBE": 31.39, "PBEsol": 31.39}}, "clean_face's_work_function_eV": {"r²SCAN": 4.92, "RPBE": 4.68, "PBEsol": 4.92}, "work_function_with_the_species_in_r²SCAN_eV": 4.56}, "lines": [{"line": "Si 2p3/2", "atom": "Si1", "which_is": "Si in Si2H6, bonded to 3 H, and to 3 W of the surface", "atoms_like_it_with_itself": 1, "bond_lengths_ang": {"H": [1.48, 1.76, 1.77], "surface W": [2.47, 2.53, 2.59]}, "height_over_the_clean_face's_outermost_heavy_atom_ang": 1.9, "binding_energy_eV": {"r²SCAN": 99.96, "RPBE": 99.99, "PBEsol": 100.03}, "shifts": [{"from": "free Si2H6's Si bonded to 3 H and Si", "eV": {"r²SCAN": -1.7, "RPBE": -1.9, "PBEsol": -1.68}, "initial-state_part_in_r²SCAN_eV": 1.47, "final-state_part_in_r²SCAN_eV": -3.17}], "in_r²SCAN": {"bader_charge_without_and_with_the_hole_e": [1.1, 0.12], "species'_gain_of_bader_electrons_with_the_hole": 1.13, "correction_for_the_hole's_images_already_included_eV": 0.0}}, {"line": "Si 2p3/2", "atom": "Si2", "which_is": "Si in Si2H6, bonded to 3 H, and to 3 W of the surface", "atoms_like_it_with_itself": 1, "bond_lengths_ang": {"H": [1.48, 1.71, 1.74], "surface W": [2.51, 2.52, 2.58]}, "height_over_the_clean_face's_outermost_heavy_atom_ang": 1.9, "binding_energy_eV": {"r²SCAN": 99.94, "RPBE": 99.97, "PBEsol": 100.0}, "shifts": [{"from": "free Si2H6's Si bonded to 3 H and Si", "eV": {"r²SCAN": -1.73, "RPBE": -1.93, "PBEsol": -1.71}, "initial-state_part_in_r²SCAN_eV": 1.41, "final-state_part_in_r²SCAN_eV": -3.14}], "in_r²SCAN": {"bader_charge_without_and_with_the_hole_e": [1.23, 0.22], "species'_gain_of_bader_electrons_with_the_hole": 1.13, "correction_for_the_hole's_images_already_included_eV": 0.0}}, {"line": "W 4f7/2", "atom": "W3", "which_is": "surface W bonded to H and 10 W, and to Si of the species", "atoms_like_it_with_itself": 4, "bond_lengths_ang": {"H": [1.84], "W": "2.71 to 3.22", "species Si": [2.58]}, "height_over_the_clean_face's_outermost_heavy_atom_ang": 0.0, "binding_energy_eV": {"r²SCAN": 31.06, "RPBE": 31.08, "PBEsol": 31.08}, "shifts": [{"from": "the substrate's own line", "eV": {"r²SCAN": -0.33, "RPBE": -0.31, "PBEsol": -0.32}, "initial-state_part_in_r²SCAN_eV": -0.23, "final-state_part_in_r²SCAN_eV": -0.1}], "in_r²SCAN": {"bader_charge_without_and_with_the_hole_e": [0.17, -0.47], "range_of_the_like_atoms'_initial-state_shifts_from_this_one_eV": [-0.02, 0.13], "correction_for_the_hole's_images_already_included_eV": 0.0}}, {"line": "W 4f7/2", "atom": "W4", "which_is": "surface W bonded to 10 W, and to 2 Si of the species", "atoms_like_it_with_itself": 1, "bond_lengths_ang": {"W": "2.72 to 3.22", "species Si": [2.52, 2.59]}, "height_over_the_clean_face's_outermost_heavy_atom_ang": 0.1, "binding_energy_eV": {"r²SCAN": 31.13, "RPBE": 31.14, "PBEsol": 31.14}, "shifts": [{"from": "the substrate's own line", "eV": {"r²SCAN": -0.26, "RPBE": -0.25, "PBEsol": -0.26}, "initial-state_part_in_r²SCAN_eV": -0.18, "final-state_part_in_r²SCAN_eV": -0.08}], "in_r²SCAN": {"bader_charge_without_and_with_the_hole_e": [0.11, -0.57], "correction_for_the_hole's_images_already_included_eV": 0.0}}], "agreement_of_the_functionals": {"shifts_whose_sign_they_agree_on": 4, "shifts_whose_sign_they_disagree_on": 0, "their_mean_span": "0.12 eV, or 12% of the shifts' mean size"}, "clean_face's_top_atoms'_binding_energies_in_r²SCAN_eV": ["W bonded to 10 W, 0.0 Å deep: 31.16", "W bonded to 14 W, 2.2 Å deep: 31.40"], "structure": {"about": "In Å, with z along the outward normal. The atoms with lines are numbered, and the rest of the species and the slab's nearest atoms follow.", "cell_ang": [[10.951, 0.0, 0.0], [-3.65, 10.325, 0.0], [0.0, 0.0, 21.0]], "atoms": ["Si1 0.00 0.00 0.00", "Si2 -2.90 0.06 0.01", "W3 -3.34 -1.62 -1.89", "W4 -1.51 1.03 -1.84", "H 0.06 -0.04 1.48", "H -0.40 -1.72 -0.04", "H 1.47 0.98 -0.07", "H -3.27 -1.61 -0.06", "H -4.40 0.94 0.00", "H -2.82 0.01 1.50", "W 1.26 1.02 -1.87", "W -0.57 -1.63 -1.85", "W -4.29 1.03 -1.83", "W -4.25 -2.89 -4.11", "W -2.41 -0.29 -4.08", "W -2.42 3.59 -1.92", "W -2.41 -4.18 -1.93", "W -0.56 2.30 -4.09", "W -6.09 -1.58 -1.94", "W -1.52 -2.88 -4.09", "W -6.97 1.00 -1.92", "W -5.16 -4.16 -1.94", "W -3.31 2.29 -4.09", "W -5.15 -0.30 -4.09", "W 0.30 3.59 -1.94", "W 0.33 -4.18 -1.91", "W 0.31 -0.29 -4.10", "W -8.78 -1.60 -1.91", "W -1.51 -6.73 -1.91", "W -4.24 -6.74 -1.94"]}, "run_times": ["the ground state of a slab in VASP, in PBEsol and then RPBE and then r²SCAN (72 atoms): 5,161 s on 16 vCPUs (AMD EPYC).", "a core hole of a slab in VASP, in PBEsol and then RPBE and then r²SCAN, 4 runs (72 atoms): 3,863 to 9,799 s each on 16 vCPUs (AMD EPYC, Intel Xeon)."]}